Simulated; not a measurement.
{"formula": "Mn4Nb2O9", "space_group": "Cc", "property": "orbital make-up of the electronic states", "method": {"name": "r²SCAN+U (U = 1.7 eV on Mn), with Löwdin's projections of the states", "program": "our DFT code", "known_error": "In our tests on eleven compounds of Cr to Ni, VASP's U, which acts on other orbitals than our DFT code's, gave the d states 1 to 9 points more of the valence edge, in one made the lowest empty state another band's, and moved the d states' centre up by up to 0.4 eV and the anion's p down by up to 0.6 in the five where those were compared, while another choice of orbitals often changes a share by 10 to 60% of itself."}, "notes": ["Our DFT code projects the states on free atoms' orbitals, made orthogonal by Löwdin's method, and our own script averages over energy, so counts and shares are approximate.", "A shell's centre is the mean energy of the middle 80% of its filled states, over all its element's atoms, and its marks are the means around their 10% and 90% points. Its count includes its share of the bonds, so a formally empty shell has one too.", "What a shell has below the lowest energy that is counted, as in the 2s bands of N, O and F, is left out, so its count can be short.", "Energies are from the valence-band top, and states are counted down to −12 eV. A shell may have gaps between its marks, so its centre is a mean and needn't be a level. Weight in a distant band can pull a mark far out, and the centre too.", "The U lowers the filled states of the shell that it acts on and raises the empty ones, so these figures depend on its size.", "The shares of the highest filled and the lowest empty state are means over any states that are degenerate with them. Those within 0.3 eV can differ, since a flatter band nearby can outweigh that state.", "The rest of the states lies in shells that aren't named, such as most elements' outer s, or in no orbital, as between the atoms. Most metals' empty p shells aren't projected on, so their neighbours' counts and shares take in part of that weight.", "The remaining notes are on the crystal's structure and ground state.", "In our tests on oxides of divalent Mn or Ni, the gap in r²SCAN with a U was mostly too narrow, by up to 1.8 eV.", "r²SCAN+U can choose the wrong magnetic order, or give one to a crystal that really has none."], "caution": "The crystal's structure or ground state is in some doubt; see the notes after the results.", "values": {"filled_shells": {"Mn 3d": {"electrons_per_atom": 5.2, "centre_eV": -2.43, "lower_mark_eV": -5.0, "upper_mark_eV": -0.4}, "Nb 4d": {"electrons_per_atom": 2.6, "centre_eV": -5.08, "lower_mark_eV": -6.3, "upper_mark_eV": -2.1}, "O 2p": {"electrons_per_atom": 5.0, "centre_eV": -3.81, "lower_mark_eV": -5.9, "upper_mark_eV": -1.4}}, "shares_within_0.3_eV_of_the_valence_band_top_percent": {"Mn 3d": 51, "O 2p": 44, "Nb 4d": 2, "the rest": 3}, "shares_within_0.3_eV_of_the_conduction_band_bottom_percent": {"Nb 4d": 68, "O 2p": 18, "Mn 3d": 7, "the rest": 7}, "shares_of_the_highest_filled_state_percent": {"Mn 3d": 50, "O 2p": 46, "Nb 4d": 2, "the rest": 3}, "shares_of_the_lowest_empty_state_percent": {"Nb 4d": 70, "O 2p": 15, "Mn 3d": 5, "the rest": 10}}, "structure": {"cell": {"a": 9.953, "b": 5.321, "c": 13.235, "beta": 92.83}, "sites": [["Mn", "4a", 0, 0.0002, 0], ["Mn", "4a", 0.1691, 0.4868, 0.3365], ["Mn", "4a", 0.201, 0.5073, 0.5764], ["Mn", "4a", 0.3275, 0.0174, 0.67], ["Nb", "4a", 0.0407, 0.0185, 0.7337], ["Nb", "4a", 0.3788, 0.0084, 0.9125], ["O", "4a", 0.0568, 0.3703, 0.4692], ["O", "4a", 0.1252, 0.1445, 0.1174], ["O", "4a", 0.1711, 0.2958, 0.7067], ["O", "4a", 0.2386, 0.1169, 0.3162], ["O", "4a", 0.2967, 0.3154, 0.9425], ["O", "4a", 0.3447, 0.1897, 0.5266], ["O", "4a", 0.3983, 0.3564, 0.1518], ["O", "4a", 0.4667, 0.1923, 0.7771], ["O", "4a", 0.5022, 0.3026, 0.3607]], "relaxed_in": "r²SCAN+U (U = 1.7 eV on Mn)", "starting_structure": "a calculated one from the Materials Project"}, "ground_state": {"method": "r²SCAN+U", "program": "our DFT code", "energy_above_hull_meV_per_atom": 19, "magnetic_order": "antiferromagnetic"}, "notes_on_the_results": {"notes": ["The remaining notes are on the crystal's structure and ground state.", "The crystal lies 19 meV per atom above another structure of this formula, a measured one (COD 2002395) in space group P-3c1."]}, "run_times": {"this_property": ["Our DFT code, r²SCAN+U single point with density of states (30 atoms, 108 k-points, 720-point k-mesh for the density of states, spin-polarised): 12 min on 16 vCPUs (AMD EPYC)."]}}